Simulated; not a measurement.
{"formula": "HoPO4", "space_group": "I4_1/amd", "property": "the elastic constants, and the bulk, shear and Young's moduli", "method": {"name": "small strains, starting from the crystal as relaxed in RPBE", "program": "our DFT code", "run_in": "RPBE", "as_run": ["Our DFT code strained the relaxed crystal, in RPBE."], "by_quantity": ["bulk modulus: RPBE, Hill's mean"], "in_general": "The cell is strained slightly along each independent direction, its atoms are relaxed, and the elastic constants are read from the stresses, in the ground state's own method and magnetic order. The moduli are Hill's means for a dense polycrystal at 0 K. They say how a perfect crystal gives at first, and nothing of when it yields or breaks. Our DFT code, VASP or ABINIT gives the forces and stresses, and our own scripts fit the constants to them. Outside our DFT code they also relax the atoms, and they correct VASP's stress for its cutoff.", "caveats": ["Our PAW files hold the 4f electrons of Ho in the core, as those of a trivalent ion, so its 4f moments and levels are left out unless a method treats that shell by name."]}, "notes": ["Our DFT code strained the relaxed crystal, in RPBE."], "caution": "Some of these results are doubtful; see the notes after them.", "values": {"bulk_modulus_in_GPa": 121, "shear_modulus_in_GPa": 58, "Young's_modulus_in_GPa": 150}, "structure": {"origin_choice": 2, "cell": {"a": 7.036, "c": 6.066}, "sites": [["Ho", "4a", 0, 0.75, 0.125], ["P", "4b", 0, 0.25, 0.375], ["O", "16h", 0, 0.0767, 0.2135]], "relaxed_in": "RPBE", "starting_structure": "a measured one from the Crystallography Open Database"}, "notes_on_the_results": {"notes": ["Elastic constants in GPa (atoms relaxed under strains of about 1%, x along a and y in the plane of a and b): C₁₁ = 211, C₁₂ = 23.7, C₁₃ = 86.1, C₃₃ = 338, C₄₄ = 66.4, C₆₆ = 19.6.", "A polycrystal, by Hill's mean: bulk modulus 121 GPa, shear modulus 58.1 GPa, Young's modulus 150 GPa, Poisson's ratio 0.29. The crystal is so anisotropic that the mean is only a rough guide, since Reuss's and Voigt's bounds put the shear modulus between 48.2 and 68.0 GPa."]}, "run_times": {"this_calculation": ["Our DFT code, RPBE relaxation in a fixed cell for the elastic constants, 4 runs (12 atoms, 5×5×5 k-mesh): from 33 s (4 steps) to 77 s (7 steps) on 4 vCPUs (Intel Xeon), summing to 3.2 min."]}}